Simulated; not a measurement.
{"formula": "KMgF3", "space_group": "Pm-3m", "property": "infrared spectrum", "method": {"name": "r²SCAN, from the harmonic vibrations at Γ and the Born charges", "program": "dft", "known_error": "In our tests of r²SCAN on 200 measured infrared and Raman lines of 41 crystals, half of the frequencies were within 1.6% and nine in ten within 7%, soft ones worst, but no intensity was compared with a measurement."}, "notes": ["By symmetry, the optical modes are 3T1u, seen in infrared spectra alone; and T2u, seen in neither.", "Only a few kinds of bond are examined in naming a mode's motion, so it may also stretch others.", "The lines are at their harmonic, transverse frequencies. Stability away from Γ wasn't calculated. Intensities are areas, averaged over directions and for a mole of the formula as it's written. A relative one has the largest as 100, and is null where symmetry forbids the line. Only the main shares of the kinetic energy are given.", "The remaining notes are on the crystal's structure and ground state.", "The gap of a halide in r²SCAN is typically 25 to 35% too narrow, by our tests."], "caution": "Some of these results are doubtful; see the notes after them.", "values": {"infrared_active_lines": 3, "strongest_line_cm-1": 474, "its_intensity_km_per_mol": 493, "total_intensity_km_per_mol": 1115, "highest_polar_longitudinal_frequency_cm-1": 567, "lines": [{"frequency_cm-1": 159, "symmetry": "T1u", "relative_intensity": 44, "raman_active": false, "kinetic_energy": "K 67%, F 27%"}, {"frequency_cm-1": 195, "symmetry": "T2u", "relative_intensity": null, "raman_active": false, "kinetic_energy": "F 100%"}, {"frequency_cm-1": 294, "symmetry": "T1u", "relative_intensity": 82, "raman_active": false, "kinetic_energy": "F 56%, Mg 43%"}, {"frequency_cm-1": 474, "symmetry": "T1u", "relative_intensity": 100, "raman_active": false, "kinetic_energy": "F 69%, Mg 31%", "motion": "stretches Mg–F"}]}, "structure": {"cell": {"a": 3.981}, "sites": [["K", "1a", 0, 0, 0], ["Mg", "1b", 0.5, 0.5, 0.5], ["F", "3c", 0, 0.5, 0.5]], "relaxed_in": "r²SCAN", "starting_structure": "a measured one from the Crystallography Open Database"}, "measured": ["The measured highest infrared-active phonon that isn't an LO mode is 457 cm⁻¹, at room temperature, by far-infrared reflectivity, on a single crystal (Dubrovin et al., arXiv:2110.13026, 2021).", "A measured frequency includes anharmonicity, which a harmonic one leaves out, and a mode that the measurement doesn't see can lie higher."], "ground_state": {"method": "r²SCAN", "program": "dft", "energy_above_hull_meV_per_atom": 0, "magnetic_order": "none"}, "notes_on_the_results": {"notes": ["The second strongest line, at 294 cm⁻¹, is 82% as strong as the strongest, so a small error could make them change places.", "The Born charges, as means over directions and each element's atoms, are 1.17 for K, 2.01 for Mg and −1.06 for F. A flat surface's strongest phonon polariton, at which the permittivity is −1, lies at 532 cm⁻¹."]}, "run_times": {"this_property": ["r²SCAN DFPT Γ-point phonons, permittivity and Born charges with their ground state (5 atoms, 128 k-points, further k-points of its own for the field's response): 13 s on 4 vCPUs (AMD EPYC)."]}}